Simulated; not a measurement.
{"formula": "AlP", "space_group": "F-43m", "property": "the optical frequencies, with the atoms that move in each", "method": {"name": "lattice dynamics at Γ, starting from the crystal as relaxed in PBE0", "program": "our DFT code", "run_in": "PBE0", "as_run": ["Our DFT code calculated the vibrations at Γ by perturbation theory in PBE0, for the relaxed crystal."], "in_general": "The harmonic frequencies at the zone centre of the primitive cell are calculated in the ground state's own method and magnetic order, for a metal or an insulator. They leave out the longitudinal shift, anharmonicity and the rest of the zone, so they can't show that a crystal is stable. Against 15 or more crystals' measurements, r²SCAN's and HSE06's highest frequency was typically 2 or 3% off, more if soft. Our DFT code gives the force constants, or VASP the forces on displaced atoms, from which our own scripts take them. The scripts impose the crystal's symmetry and the acoustic sum rule, and find the modes."}, "notes": ["Our DFT code calculated the vibrations at Γ by perturbation theory in PBE0, for the relaxed crystal."], "values": {"lowest_optical_vibration_at_Γ_in_cm⁻¹": 444, "highest_vibration_at_Γ_without_the_longitudinal_shift_in_cm⁻¹": 444}, "structure": {"cell": {"a": 5.476}, "sites": [["Al", "4a", 0, 0, 0], ["P", "4c", 0.25, 0.25, 0.25]], "relaxed_in": "PBE0", "starting_structure": "a measured one from the Crystallography Open Database"}, "notes_on_the_results": {"notes": ["Optical vibrations at Γ in cm⁻¹: 444 (×3). Its kinetic energy is 53% Al and 47% P. In a polar crystal these are the transverse frequencies.", "Each element's frequency in cm⁻¹, if one of its atoms moved in every primitive cell, all in step, with the other atoms held, as a root mean square over sites and directions: Al 325 and P 303. That leaves out the forces between an atom and its own copies, the nearest 3.9 Å away, so an atom that moved alone could be far faster. The root mean square of all the frequencies at Γ, with the three acoustic ones as zero, is 314 cm⁻¹."]}, "run_times": {"this_calculation": ["Our DFT code, PBE0 DFPT Γ-point phonons with their ground state (2 atoms, 6×6×6 k-mesh): 15 s on 16 vCPUs (Intel Xeon)."]}}